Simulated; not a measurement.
{"formula": "MgGa2O4", "space_group": "Fd-3m", "property": "Bader charges", "method": {"name": "r²SCAN, with Bader's analysis of the density", "program": "our DFT code", "known_error": "In our tests on over 100 crystals, our DFT code's and VASP's mean charges of an element differed by 0.01 e in the median, and by about 0.3 e at most, in perchlorates, where our DFT code's match a calculation with all the electrons."}, "notes": ["A Bader charge is not an oxidation state: in a salt it's usually smaller, and in an alloy it also counts how the atoms share the space.", "Our own script averages the atoms' charges, and gives any maximum of the density on a bond between two like atoms of a non-metal or metalloid to those atoms.", "The remaining notes are on the crystal's structure and ground state.", "The gap in r²SCAN is typically 20 to 30% too narrow, by our tests."], "caution": "The crystal's structure or ground state is in some doubt; see the notes after the results.", "values": {"mean_charges_e": {"Mg": 1.75, "Ga": 1.99, "O": -1.43}, "mean_basin_volumes_Å3": {"Mg": 5.2, "Ga": 6.9, "O": 13.3}}, "structure": {"origin_choice": 2, "cell": {"a": 8.339}, "sites": [["Mg", "8a", 0.125, 0.125, 0.125], ["Ga", "16d", 0.5, 0.5, 0.5], ["O", "32e", 0.2613, 0.2613, 0.2613]], "relaxed_in": "r²SCAN", "starting_structure": "a calculated one from the Open Quantum Materials Database"}, "ground_state": {"method": "r²SCAN", "program": "our DFT code", "energy_above_hull_meV_per_atom": 20, "magnetic_order": "none"}, "notes_on_the_results": {"notes": ["The remaining notes are on the crystal's structure and ground state.", "The crystal lies 20 meV per atom above another structure of this formula, one from OQMD in space group P4_122."]}, "run_times": {"this_property": ["Our DFT code, r²SCAN single point with Bader charges (14 atoms, 7×7×7 k-mesh): 11 s on 4 vCPUs (AMD EPYC)."]}}